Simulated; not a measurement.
{"formula": "Sc2Al3Si2", "space_group": "C2/m", "property": "relaxed structure and formation energy", "method": {"name": "r²SCAN", "program": "dft", "known_error": "On alloys and other crystals with few anions or none in our tests, it missed measured formation enthalpies by 0.05 eV per atom and volumes by 1.5% on average. Its competing phases and elements may have used one too. Put on one zero, their energies agreed within 0.13 meV per atom in nine of ten, but about one magnetic run in fifty ended in another state."}, "notes": ["A learned potential took the relaxation's first steps, and DFT finished it. No distortion of lower symmetry was looked for, except any that an order of spins or orbitals brings, so the crystal may be unstable against one.", "The hull is built from a list of measured and predicted phases of these elements, in the same method. Most of those were relaxed by a learned potential and then loosely by DFT, which in a few left the potential's cell as it was.", "In our tests the cohesive energies of 22 transition metals missed by 0.4 eV per atom on average, and a compound carries its elements' errors in proportion.", "The states at the Fermi level are averaged over about 0.1 eV.", "A label such as Al1 counts that element's sites, in the structure's order.", "The formation energy is relative to hcp Sc (ferromagnetic in r²SCAN, unlike the real metal; the moments lower it by about 40 meV per atom), fcc Al and diamond Si.", "Our list of phases has no other structure of this formula, so none was compared."], "values": {"formation_energy_eV_per_atom": -0.537, "energy_above_hull_meV_per_atom": 0, "cohesive_energy_eV_per_atom": 4.56, "band_gap_eV": 0.0, "states_at_fermi_level_per_eV_per_atom": 0.28, "unenhanced_sommerfeld_coefficient_mJ_per_K2_per_mol_of_atoms": 0.67, "density_g_per_cm3": 3.18, "volume_Å3_per_atom": 16.91, "magnetic_order": "none", "dimensions_of_bonding": 3, "is_polar": false, "nearest_neighbours_Å": {"Si–Si": 2.33, "Al–Si": 2.53, "Sc–Si": 2.73}, "neighbours": {"Sc": "5 Si (1 at 2.73, 2 at 2.82 and 2 at 2.88 Å), 7 Al at 2.92 to 3.43 Å and 1 Sc at 3.44 Å", "Al1": "2 Si at 2.64 Å (180° apart), 4 Sc at 2.92 Å and 6 Al at 2.93 Å [cuboctahedron]", "Al2": "2 Si at 2.53 Å, 5 Al (2 at 2.71 and 3 at 2.93 Å) and 4 Sc (2 at 3.03, 1 at 3.05 and 1 at 3.11 Å)", "Si": "1 Si at 2.33 Å, 3 Al (2 at 2.53 and 1 at 2.64 Å) and 5 Sc (1 at 2.73, 2 at 2.82 and 2 at 2.88 Å)"}, "lowest_mixture_of_other_formulas": [{"formula": "ScAl3", "space_group": "Pm-3m", "share_of_atoms": 0.457, "formation_energy_eV_per_atom": -0.481, "structure_is_from": "the Materials Project"}, {"formula": "Sc2AlSi2", "space_group": "P4/mbm", "share_of_atoms": 0.429, "formation_energy_eV_per_atom": -0.739, "structure_is_from": "the Materials Project"}, {"formula": "Si", "share_of_atoms": 0.114}], "energy_above_that_mixture_meV_per_atom": -1}, "structure": {"cell": {"a": 9.634, "b": 3.908, "c": 6.367, "beta": 99.04}, "sites": [["Sc", "4i", 0.3838, 0, 0.6795], ["Al", "2a", 0, 0, 0], ["Al", "4i", 0.3046, 0, 0.1353], ["Si", "4i", 0.097, 0, 0.6348]], "relaxed_in": "r²SCAN", "before_relaxation": {"source": "a calculated one from the Alexandria database", "space_group": "C2/m", "cell": {"a": 9.667, "b": 3.927, "c": 6.378, "beta": 99.1}, "sites": [["Sc", "4i", 0.3844, 0, 0.6793], ["Al", "2a", 0, 0, 0], ["Al", "4i", 0.3033, 0, 0.1365], ["Si", "4i", 0.0982, 0, 0.6335]]}}, "notes_on_the_results": {"notes": ["The relaxed crystal is itself among the listed phases, one built by analogy with a form of Y₂Al₃Si₂.", "No moments survive from a start with parallel spins."]}, "run_times": {"relaxation_and_ground_state": ["The learned potential PET-MAD, first guess at the structure, which DFT may not use (7 atoms): 13 s on 4 vCPUs (AMD EPYC).", "r²SCAN single point, 3 runs (7 atoms): from 9 s (288 k-points, light settings) to 15 s (288 k-points, spin-polarised, light settings) on 4 vCPUs (AMD EPYC), summing to 39 s.", "r²SCAN single point (7 atoms, 784 k-points): 6 s on 16 vCPUs (AMD EPYC).", "r²SCAN relaxation (7 atoms, 360 k-points, 6 steps): 13 s on 16 vCPUs (AMD EPYC).", "r²SCAN single point with band energies (7 atoms, 400 k-points, bands at 546 k-points): 13 s on 16 vCPUs (AMD EPYC).", "Together these used 12 vCPU-minutes."]}}